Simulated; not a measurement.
{"formula": "AgZn2GaSe4", "space_group": "I-42m", "property": "point defect", "of": {"defect": "F on Se's site"}, "method": {"name": "HSE06 supercell at one k-point, with the atoms held where r²SCAN left them after a search in PBEsol, and corrected for its size", "program": "VASP 6.6.1, with our DFT code for the band gap and the permittivities, and pydefect 0.10.1 for the correction", "known_error": "Twenty donors' levels were 0.13 eV from measured ones on average, but the eight deeper than 0.1 eV were 0.3 off and the worst 1.2."}, "notes": ["Charges from +1 to −1 were calculated, in a supercell of 48 atoms whose images lie 10.8 Å apart. There, at one mean-value k-point, away from Γ, VASP relaxed twelve defect structures with PBEsol, and then, with r²SCAN, the best at each charge that the defect held. A relaxation stops, often at its first step in the second functional, once it is predicted to gain under 4 meV more in the first or 8 meV in the second, and that gain is counted. One that runs out of steps may have up to 50 meV left. The size correction (after Kumagai and Oba) uses a static permittivity of 10.0 to 10.1 by axis.", "Only the nearest neighbours are listed, so longer bonds may be left out.", "The remaining notes are on the crystal's structure and ground state.", "r²SCAN puts Cu's and Ag's filled d levels too high, so such a compound's gap is typically 0.6 to 1.1 eV too narrow, and can close."], "caution": "The crystal's structure or ground state is in some doubt; see the notes after the results.", "values": {"host_band_gap_eV": 1.84, "stable_charges": [1, -1], "transition_levels": [{"charges": "+1/-1", "above_valence_band_eV": 1.58, "below_conduction_band_eV": 0.25}]}, "structure": {"cell": {"a": 5.823, "c": 11.212}, "sites": [["Ag", "2a", 0, 0, 0], ["Zn", "4d", 0, 0.5, 0.25], ["Ga", "2b", 0, 0, 0.5], ["Se", "8i", 0.2346, 0.2346, 0.3707]], "relaxed_in": "r²SCAN", "starting_structure": "a calculated one from the Materials Project"}, "ground_state": {"method": "r²SCAN", "program": "our DFT code", "energy_above_hull_meV_per_atom": 9, "magnetic_order": "none"}, "notes_on_the_results": {"notes": ["VASP then ran HSE06 on three of the defect's structures and on the perfect cell, with the atoms held. Those are the states that were stable in r²SCAN or might become so, and the hybrid hasn't tested any other charge. The valence-band top is the perfect cell's highest level, moved by r²SCAN's step from its k-point to the true top, and the gap of 1.8 eV is HSE06's by our DFT code.", "As the Fermi level rises through the gap, the defect's charge goes from +1 to −1. (+1/−1) lies 1.58 eV above the valence-band top and 0.25 eV below the conduction-band bottom. It takes more than one electron at once (negative U), and there the charge 0 lies 0.24 eV higher by a hydrogen-like estimate.", "Counting from the valence-band top, the study from r²SCAN's energies, in the same gap, has (+1/−1) at 1.40 eV.", "At a charge of +1, it has 1 Ga at 1.91 Å and 1 Zn at 2.14 Å, where Se had 1 Ga at 2.42 Å, 2 Zn at 2.47 Å and 1 Ag at 2.62 Å (of which 1 Ag is now 3.48 Å away and 1 Zn is now 3.81 Å away), and lies 0.8 Å off the site. At a charge of −1, it has 2 Zn at 2.01 Å, where Se had 1 Ga at 2.42 Å, 2 Zn at 2.47 Å and 1 Ag at 2.62 Å (of which 1 Ag is now 2.91 Å away and 1 Ga is now 2.95 Å away), and lies 1.2 Å off the site, and one Ag atom has moved 0.9 Å towards the defect's site.", "The remaining notes are on the crystal's structure and ground state.", "Learned potentials relaxed some other structures of this formula and put them higher, and DFT didn't calculate them, so one may still be lower."]}, "run_times": {"this_property": ["Our DFT code, r²SCAN single point (8 atoms, 75 k-points): 5 s on 4 vCPUs (Intel Xeon 6975P-C).", "Our DFT code, HSE06 single point (8 atoms, 75 k-points): 35 s on 16 vCPUs (AMD EPYC).", "Our DFT code, r²SCAN single point with band energies (8 atoms, 5×5×5 k-mesh, bands at 4 k-points): 9 s on 4 vCPUs (AMD EPYC).", "Our DFT code, r²SCAN DFPT Γ-point phonons, permittivity and Born charges with their ground state (8 atoms, 147 k-points, 8×8×8 k-mesh for the density and further k-points of its own for the field's response): 74 s on 16 vCPUs (AMD EPYC).", "pydefect, finite-size charge corrections, 13 runs: 2 to 3 s each on 4 vCPUs, summing to 28 s.", "Its runs, timed or not, include those on the perfect crystal, and the semilocal search for the defect's structures."]}}